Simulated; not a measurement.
{"formula": "Eu2AlSbO7", "space_group": "Imma", "property": "Mössbauer parameters", "of": {"nucleus": "151Eu"}, "method": {"name": "r²SCAN", "program": "dft", "known_error": "In our tests its isomer shifts missed 26 measured ones by 1.3 mm/s on average, of a range of 14."}, "notes": ["The parameters are for atoms at rest. Velocities are for the γ ray of 21.54 keV. The coupling is eQVzz, for the ground level's tabulated quadrupole moment Q of +903 mb (Stone, IAEA, INDC(NDS)-0833, 2021). A site's number counts its element's sites in the structure's order.", "The isomer shift is against EuF₃, from the density at the nucleus by a straight line that is fitted to the measured shifts of 26 sites. It spreads the shifts of Eu(II) about half as widely again as they are measured. For Eu(III) it has held only in oxides and a fluoride. Beside Cl and Br, r²SCAN left that ion partly divalent, and its shift 4 mm/s too low. We haven't compared this nucleus's calculated couplings with measured ones.", "Spin–orbit coupling is left out, which can move the gradients at and beside Eu and Sb. In our tests it moved some heavy elements' by next to nothing, and Bi's in Bi₂Se₃ by over half.", "The gradients are those of the magnetic state, whose order, uneven filling of the orbitals or slight distortion can give a site a gradient or an asymmetry that the structure's symmetry forbids.", "The line was fitted to shifts from −13.6 to +0.8 mm/s, so one outside that range may be further off.", "The remaining notes are on the crystal's structure and ground state.", "r²SCAN puts Eu's filled 4f levels too high, which narrows the gap of a compound of divalent Eu or closes it, and its volume can be 5% too small. It also binds trivalent Eu too weakly, by about 0.6 eV for each Eu atom beyond its usual error, in our test against measurement.", "The ground state's two gaps alone don't show whether spin–orbit coupling has inverted the bands.", "Beside the open 4f shell of trivalent Ce, Eu or Yb, the gap in r²SCAN usually opens at the 4f levels, and was 4 to 8 times too narrow in our tests on five oxides.", "r²SCAN can choose the wrong magnetic order, or give one to a crystal that really has none."], "caution": "The crystal's structure or ground state is in some doubt; see the notes after the results.", "structure": {"cell": {"a": 7.198, "b": 7.271, "c": 10.166}, "sites": [["Eu", "4a", 0, 0, 0], ["Eu", "4c", 0.25, 0.25, 0.25], ["Al", "4d", 0.25, 0.25, 0.75], ["Sb", "4b", 0, 0, 0.5], ["O", "4e", 0, 0.25, 0.127], ["O", "4e", 0, 0.25, 0.4182], ["O", "4e", 0, 0.25, 0.8243], ["O", "16j", 0.2019, 0.0499, 0.6263]], "relaxed_in": "r²SCAN", "starting_structure": "a guess, made by putting other elements into another crystal's structure, and relaxing or resizing it with learned potentials"}, "values": {"sites": {"Eu1": {"isomer_shift_mm_per_s": 0.7, "quadrupole_coupling_mm_per_s": null}, "Eu2": {"isomer_shift_mm_per_s": 0.9, "quadrupole_coupling_mm_per_s": null}}, "mean_isomer_shift_mm_per_s": 0.8}, "ground_state": {"method": "r²SCAN", "program": "dft", "energy_above_hull_meV_per_atom": 0, "magnetic_order": "ferromagnetic"}, "notes_on_the_results": {"notes": ["At Eu1 the calculation gives a quadrupole coupling eQVzz of −26.16 mm/s, from Vzz = −20.8 towards a neighbouring O and η = 0.01, with Vzz in 10²¹ V/m².", "At Eu2 the calculation gives a quadrupole coupling eQVzz of −22.49 mm/s, from Vzz = −17.9 towards a neighbouring O and η = 0.01, with Vzz in 10²¹ V/m².", "No quadrupole coupling is given as a value, since the f shell isn't half full, and this calculation can't be relied on for which of its orbitals are filled.", "No hyperfine field is given, since in our tests at Eu and Gd its contact part was 3 to 8 times the whole measured field.", "The remaining notes are on the crystal's structure and ground state.", "Its Eu has a moment of about 6 μB, which marks it as trivalent, or nearly so. The real trivalent ion has no moment in its ground state, since its orbital moment, which is left out here, cancels its spin. r²SCAN also puts its one empty majority-spin 4f level at or just above the Fermi level, which closes any real gap or makes it far too narrow."]}, "run_times": {"this_property": ["r²SCAN single point with electric field gradients, 2 runs (22 atoms, spin-polarised): 1.8 min (7×7×7 k-mesh) and 3.0 min (9×9×9 k-mesh) on 16 vCPUs (Intel Xeon)."]}}